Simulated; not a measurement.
{"formula": "CuNiMnS4", "space_group": "Imma", "property": "orbital make-up of the electronic states", "method": {"name": "r²SCAN, with Löwdin's projections of the states", "program": "our DFT code", "known_error": "In our tests on 61 crystals, our DFT code and VASP agreed within 0.05 eV on a centre and 1 point on a share nine times in ten, but another choice of orbitals often changes a share by 10 to 60% of itself, and typically moves a centre by 0.1 eV, or by 0.3 for an early metal's d and 0.7 for a metal's p."}, "notes": ["Our DFT code projects the states on free atoms' orbitals, made orthogonal by Löwdin's method, and our own script averages over energy, so counts and shares are approximate.", "A shell's centre is the mean energy of the middle 80% of its filled states, over all its element's atoms, and its marks are the means around their 10% and 90% points. Its count includes its share of the bonds, so a formally empty shell has one too.", "Energies are from the Fermi level, and states are counted down to −12 eV, or −17 for S 3p. A shell may have gaps between its marks, so its centre is a mean and needn't be a level. Weight in a distant band can pull a mark far out, and the centre too.", "Densities of states are of both spins, and are converged to about 5%, except beside narrow peaks and in dips. Those at the Fermi level are averaged over about 0.1 eV, so beside a steep edge they take in its tail.", "The rest of the states lies in shells that aren't named, such as most elements' outer s, or in no orbital, as between the atoms. Most metals' empty p shells aren't projected on, so their neighbours' counts and shares take in part of that weight.", "The remaining notes are on the crystal's structure and ground state.", "Without a U, r²SCAN can turn an insulating sulfide or selenide with moments into a metal, as r²SCAN did GaV₄S₈ in our tests, though most such metals had no gap in HSE06 either.", "r²SCAN can give a metal moments that are too large, or that the real one lacks, and can choose the wrong order."], "structure": {"cell": {"a": 6.83, "b": 6.876, "c": 9.62}, "sites": [["Cu", "4e", 0, 0.25, 0.6225], ["Ni", "4a", 0, 0, 0], ["Mn", "4c", 0.25, 0.25, 0.25], ["S", "8h", 0, 0.0171, 0.2404], ["S", "8i", 0.2295, 0.25, 0.0094]], "relaxed_in": "r²SCAN", "starting_structure": "a calculated one from the Alexandria database"}, "values": {"filled_shells": {"Cu 3d": {"electrons_per_atom": 9.6, "centre_eV": -2.71, "lower_mark_eV": -4.5, "upper_mark_eV": -1.4}, "Ni 3d": {"electrons_per_atom": 8.5, "centre_eV": -2.83, "lower_mark_eV": -4.9, "upper_mark_eV": -1.4}, "Mn 3d": {"electrons_per_atom": 5.3, "centre_eV": -3.73, "lower_mark_eV": -5.6, "upper_mark_eV": -1.8}, "S 3p": {"electrons_per_atom": 4.7, "centre_eV": -4.02, "lower_mark_eV": -6.3, "upper_mark_eV": -1.2}}, "states_at_the_fermi_level_per_eV_per_atom": 0.31, "mean_states_per_eV_per_atom_in_ranges_from_the_fermi_level": {"−1.5 to 0 eV": 0.46, "−0.3 to 0 eV": 0.34, "0 to 0.3 eV": 0.35, "0 to 1.5 eV": 0.64}, "shares_at_the_fermi_level_percent": {"S 3p": 54, "Ni 3d": 18, "Mn 3d": 14, "Cu 3d": 9, "the rest": 5}, "states_at_the_fermi_level_per_eV_per_atom_of_its_element": {"Cu 3d": 0.19, "Ni 3d": 0.39, "Mn 3d": 0.3, "S 3p": 0.29}}, "ground_state": {"method": "r²SCAN", "program": "our DFT code", "energy_above_hull_meV_per_atom": 2, "magnetic_order": "ferrimagnetic"}, "notes_on_the_results": {"notes": ["Within 1.5 eV of the Fermi level the density of states, per eV and atom and averaged over about 0.1 eV, is highest (1.16) at +1.35 eV. Within 1.5 eV of the Fermi level it is lowest (0.30) at +0.05 eV."]}, "run_times": {"this_property": ["Our DFT code, r²SCAN single point with density of states (14 atoms, 8×8×8 k-mesh, 14×14×14 k-mesh for the density of states, spin-polarised): 96 s on 16 vCPUs (AMD EPYC)."]}}